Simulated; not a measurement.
{"formula": "CaCoO3", "space_group": "P2_1/m", "property": "a calculation that gave no result", "of": {"calculation": "magnetocrystalline anisotropy", "settings": {"functional": "r2SCAN", "self-consistent": false}}, "method": {"name": "magnetocrystalline anisotropy, for the crystal as relaxed in r²SCAN+U (U = 2.3 eV on Co)", "program": "dft"}, "notes": ["The remaining notes are on the crystal's structure and ground state.", "In our tests on oxides, the gap in r²SCAN with a U missed measured ones by 0.5 eV on average, and was about as often too wide as too narrow.", "r²SCAN+U can choose the wrong magnetic order, or give one to a crystal that really has none.", "With a U, an order of the d orbitals can distort a crystal far more than it really does."], "structure": {"cell": {"a": 2.922, "b": 7.032, "c": 5.034, "beta": 105.77}, "sites": [["Ca", "2e", 0.2517, 0.25, 0.5039], ["Co", "2a", 0, 0, 0], ["O", "2e", 0.9248, 0.25, 0.8723], ["O", "4f", 0.3719, 0.5465, 0.7535]], "relaxed_in": "r²SCAN+U (U = 2.3 eV on Co)", "starting_structure": "a calculated one from the Alexandria database"}, "ground_state": {"method": "r²SCAN+U", "program": "dft", "energy_above_hull_meV_per_atom": 100, "magnetic_order": "antiferromagnetic"}, "notes_on_the_results": {"notes": ["The anisotropy is not settled, since the spins' response to spin–orbit coupling comes out unstable. An unstable response may be the method's fault, or the calculated collinear order may be no minimum.", "The remaining notes are on the crystal's structure and ground state.", "The crystal's relaxation began in space group Cmcm with 10 atoms in the primitive cell, and didn't keep that symmetry."]}, "run_times": {"this_calculation": ["r²SCAN single point with force-theorem magnetic anisotropy, stopped by an error, 3 runs (20 atoms, 48 k-points, spin-polarised): 22 to 61 s each on 16 vCPUs, summing to 1.9 min."]}}